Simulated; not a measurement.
{"formula": "KLi2LaSb2", "space_group": "P-3m1", "property": "effective masses", "method": {"name": "r²SCAN+rVV10 without spin–orbit coupling or phonons, as the bare bands' conductivity masses, averaged over each edge's carriers at 300 K", "program": "The DFT code and BoltzTraP2 26.3.1", "known_error": "In our tests against HSE06 with spin–orbit coupling, r²SCAN's mean masses were 8% off for the electrons of 12 semiconductors and 13% off for the holes of nine, which were mostly too light."}, "notes": ["A carrier's mass is the harmonic mean over directions.", "The distance to the next band is the least at one k-point, among the states within 0.1 eV of the edge.", "Spin–orbit coupling on its heavy atoms can change the masses markedly.", "Spin–orbit coupling splits a degenerate valence top, and can make the holes' density-of-states mass lighter.", "The remaining notes are on the crystal's structure and ground state.", "Without spin–orbit coupling, a narrow gap in r²SCAN+rVV10 of a compound of Sb, Te, Hg or Tl can be too wide as well as too narrow.", "With spin–orbit coupling a gap in r²SCAN+rVV10 is usually too narrow, so it needn't be nearer the real one than the gap without."], "values": {"electron_mass_mₑ": 0.76, "electron_masses_by_direction_mₑ": {"in the ab plane": 0.62, "along c": 1.4}, "electron_density_of_states_mass_mₑ": 2.3, "effective_density_of_conduction_states_at_300_K_per_cm3": 9e+19, "conduction_bottom_at": "L", "distance_to_the_next_conduction_band_eV": 1.06, "hole_mass_mₑ": 0.56, "hole_masses_by_direction_mₑ": {"in the ab plane": 0.71, "along c": 0.39}, "hole_density_of_states_mass_mₑ": 1.9, "effective_density_of_valence_states_at_300_K_per_cm3": 6.7e+19, "valence_top_at": "Γ", "distance_to_the_next_valence_band_eV": 0.0}, "structure": {"cell": {"a": 4.75, "c": 8.808}, "sites": [["K", "1a", 0, 0, 0], ["Li", "2d", "1/3", "2/3", 0.2519], ["La", "1b", 0, 0, 0.5], ["Sb", "2d", "1/3", "2/3", 0.7145]], "relaxed_in": "r²SCAN+rVV10", "starting_structure": "a calculated one from the Alexandria database"}, "ground_state": {"method": "r²SCAN+rVV10", "program": "dft", "energy_above_hull_meV_per_atom": 0, "magnetic_order": "none"}, "notes_on_the_results": {"notes": ["Two bands meet at the valence top, to within 5 meV."]}, "run_times": {"this_property": ["r²SCAN+rVV10 single point with band energies (6 atoms, 75 k-points, bands at 44 k-points): 13 s on 4 vCPUs (Intel Xeon).", "r²SCAN+rVV10 single point with band energies, 5 runs (6 atoms, 75 k-points): from 4 s (bands at 248 k-points) to 10 s (bands at 320 k-points) on 16 vCPUs (Intel Xeon), summing to 32 s.", "BoltzTraP2, band interpolation and Boltzmann transport (6 atoms, 4 bands, 676 irreducible k-points): 42 s on 4 vCPUs (AMD EPYC).", "Together these used 12 vCPU-minutes."]}}